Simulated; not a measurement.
{"formula": "Na2AuNpO6", "space_group": "C2/m", "property": "orbital make-up of the electronic states", "method": {"name": "r²SCAN, with Löwdin's projections of the states", "program": "our DFT code", "known_error": "In our tests on 61 crystals, our DFT code and VASP agreed within 0.05 eV on a centre and 1 point on a share nine times in ten, but another choice of orbitals often changes a share by 10 to 60% of itself, and typically moves a centre by 0.1 eV, or by 0.3 for an early metal's d and 0.7 for a metal's p."}, "notes": ["Our DFT code projects the states on free atoms' orbitals, made orthogonal by Löwdin's method, and our own script averages over energy, so counts and shares are approximate.", "A shell's centre is the mean energy of the middle 80% of its filled states, over all its element's atoms, and its marks are the means around their 10% and 90% points. Its count includes its share of the bonds, so a formally empty shell has one too.", "What a shell has below the lowest energy that is counted, as in the 2s bands of N, O and F, is left out, so its count can be short.", "Energies are from the valence-band top, and states are counted down to −12 eV. A shell may have gaps between its marks, so its centre is a mean and needn't be a level. Weight in a distant band can pull a mark far out, and the centre too.", "In reality the 5f states of Np are much changed by spin–orbit coupling and by correlation, which are left out, so their figures are only a rough guide.", "The shares of the highest filled and the lowest empty state are means over any states that are degenerate with them. Those within 0.3 eV can differ, since a flatter band nearby can outweigh that state.", "The rest of the states lies in shells that aren't named, such as most elements' outer s, or in no orbital, as between the atoms. Most metals' empty p shells aren't projected on, so their neighbours' counts and shares take in part of that weight.", "The d shell of Np is wide enough to take in part of the neighbours' states, so its weight in the filled states can be too high.", "These states are calculated without spin–orbit coupling, which would split Au 5d.", "The remaining notes are on the crystal's structure and ground state.", "Where empty 5f levels set the gap, that in r²SCAN can be far narrower than a hybrid functional's, and we haven't tested it against measurement."], "structure": {"cell": {"a": 11.115, "b": 5.623, "c": 5.058, "beta": 116.31}, "sites": [["Na", "4i", 0.2448, 0, 0.6817], ["Au", "2a", 0, 0, 0], ["Np", "2d", 0, 0.5, 0.5], ["O", "4i", 0.3342, 0, 0.1845], ["O", "8j", 0.0798, 0.2399, 0.3169]], "relaxed_in": "r²SCAN", "starting_structure": "a calculated one from the Alexandria database"}, "values": {"filled_shells": {"Au 5d": {"electrons_per_atom": 8.7, "centre_eV": -3.79, "lower_mark_eV": -5.9, "upper_mark_eV": -0.7}, "Np 6d": {"electrons_per_atom": 1.8, "centre_eV": -3.81, "lower_mark_eV": -5.7, "upper_mark_eV": -2.0}, "Np 5f": {"electrons_per_atom": 3.5, "centre_eV": -2.46, "lower_mark_eV": -3.9, "upper_mark_eV": -0.9}, "O 2p": {"electrons_per_atom": 4.6, "centre_eV": -2.62, "lower_mark_eV": -5.1, "upper_mark_eV": -0.6}}, "shares_within_0.3_eV_of_the_valence_band_top_percent": {"O 2p": 70, "Au 5d": 22, "Np 5f": 4, "the rest": 4}, "shares_within_0.3_eV_of_the_conduction_band_bottom_percent": {"Np 5f": 96, "O 2p": 2, "Au 5d": 2, "the rest": 1}, "shares_of_the_highest_filled_state_percent": {"O 2p": 72, "Au 5d": 26, "the rest": 2}, "shares_of_the_lowest_empty_state_percent": {"Np 5f": 80, "Au 5d": 11, "O 2p": 6, "the rest": 3}}, "ground_state": {"method": "r²SCAN", "program": "our DFT code", "energy_above_hull_meV_per_atom": 31, "magnetic_order": "none"}, "run_times": {"this_property": ["Our DFT code, r²SCAN single point with density of states (10 atoms, 252 k-points, 12×12×12 k-mesh for the density of states): 31 s on 16 vCPUs (Intel Xeon)."]}}